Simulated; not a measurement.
{"formula": "Na3LiP2O7", "space_group": "C222_1", "property": "Seebeck coefficient against doping and temperature", "of": {"carriers": "holes"}, "method": {"name": "Boltzmann equation at a constant relaxation time, on HSE06's bands with spin–orbit coupling, as our own script fitted them to its levels and r²SCAN's", "program": "The DFT code and BoltzTraP2 26.3.1", "known_error": "In our only tests with gaps over 1 eV in r²SCAN, on three oxides and TiCoSb, whose gaps reach 2.2 eV, it fell short of all 14 measured coefficients, typically by a third. Our checks add no k-points between the lines that a note describes, so a value can occasionally be off by several times what they show, above all where many bands cross near an edge, as in a supercell."}, "notes": ["Each mass is that of one parabolic band with as many holes and the same conductivity or Seebeck coefficient.", "The values without an axis are for grains of all orientations side by side.", "While one sign of carrier conducts, the coefficient depends on how the relaxation time changes with energy, and not on its length. The second set of values has scattering in proportion to the density of states, which in doped crystals missed measurements by more, nearly always falling short, and sometimes had the wrong sign.", "The highest power factor is sought among the dopings of 10¹⁷ to 10²¹ per cm³ that give the coefficient the carriers' own sign, and leave the Fermi level within 0.5 eV of the gap.", "Doping only moves the Fermi level in the static crystal's bands, which is crude at 10²¹ per cm³. Phonon drag and polarons are left out, and whether the crystal can be so doped or so heated isn't calculated.", "The remaining notes are on the crystal's structure and ground state.", "The gap in r²SCAN is typically 20 to 30% too narrow, by our tests."], "caution": "Some of these results are doubtful; see the notes after them.", "values": {"net_doping_per_cm3": [1e+18, 1e+19, 1e+20, 1e+21], "seebeck_coefficient_microvolt_per_K": {"300 K": [740, 542, 346, 162], "600 K": [818, 619, 421, 226], "900 K": [858, 660, 461, 264]}, "seebeck_coefficient_with_scattering_by_density_of_states_microvolt_per_K": {"300 K": [675, 477, 280, 101], "600 K": [769, 571, 373, 181], "900 K": [821, 622, 424, 229]}, "seebeck_coefficient_by_axis_microvolt_per_K": {"a": {"300 K": [714, 515, 318, 128], "600 K": [781, 582, 384, 187], "900 K": [827, 628, 430, 233]}, "b": {"300 K": [728, 530, 333, 144], "600 K": [796, 598, 400, 203], "900 K": [836, 637, 439, 241]}, "c": {"300 K": [null, null, null, null], "600 K": [null, null, null, null], "900 K": [null, null, null, null]}}, "conductivity_over_relaxation_time_1e18_per_ohm_m_s": {"300 K": [0.0031, 0.031, 0.3, 2.7], "600 K": [0.0019, 0.019, 0.19, null], "900 K": [null, null, null, null]}, "conductivity_over_relaxation_time_by_axis_1e18_per_ohm_m_s": {"a": {"300 K": [0.0028, 0.027, 0.27, 2.1], "600 K": [0.0013, 0.013, 0.13, 1.1], "900 K": [0.00081, 0.0081, 0.08, 0.73]}, "b": {"300 K": [0.002, 0.02, 0.19, 1.6], "600 K": [0.0011, 0.011, 0.11, 0.95], "900 K": [0.0007, 0.007, 0.07, 0.64]}, "c": {"300 K": [null, null, null, null], "600 K": [null, null, null, null], "900 K": [null, null, null, null]}}, "fermi_level_below_the_valence_band_top_eV": {"300 K": [-0.16, -0.1, -0.04, 0.03], "600 K": [-0.39, -0.27, -0.15, -0.02], "900 K": [-0.64, -0.46, -0.28, -0.09]}, "conductivity_mass_in_electron_masses": {"300 K": [9.2, 9.2, 9.3, 11], "600 K": [15, 15, 15, null], "900 K": [null, null, null, null]}, "seebeck_mass_in_electron_masses": {"300 K": [6.8, 6.8, 6.8, 6.8], "600 K": [6.2, 6.2, 6.1, 6.0], "900 K": [5.6, 5.6, 5.6, 5.5]}, "highest_power_factor_over_relaxation_time_1e10_W_per_m_K2_s": {"300 K": 6.9, "600 K": null, "900 K": null}, "doping_at_that_power_factor_per_cm3": {"300 K": 9e+20, "600 K": null, "900 K": null}, "seebeck_coefficient_at_that_power_factor_microvolt_per_K": {"300 K": 167, "600 K": null, "900 K": null}, "gap_of_these_bands_eV": 6.93}, "structure": {"cell": {"a": 5.485, "b": 9.108, "c": 12.2}, "sites": [["Na", "4a", 0.1544, 0, 0], ["Na", "8c", 0.1271, 0.3268, 0.8802], ["Li", "4b", 0, 0.0399, 0.25], ["P", "8c", 0.1419, 0.3326, 0.1481], ["O", "4b", 0, 0.4097, 0.25], ["O", "8c", 0.0429, 0.3254, 0.4442], ["O", "8c", 0.147, 0.0621, 0.6276], ["O", "8c", 0.227, 0.1821, 0.1871]], "relaxed_in": "r²SCAN", "starting_structure": "a calculated one from the Materials Project"}, "ground_state": {"method": "r²SCAN", "program": "dft", "energy_above_hull_meV_per_atom": 0, "magnetic_order": "none"}, "notes_on_the_results": {"notes": ["The holes are so heavy that they may hop rather than move in bands, which the calculation assumes.", "The bands are r²SCAN's, corrected by a fit to HSE06's own levels at 37 k-points. Near the edges the fit misses a point that is left out of it by about 1 meV, on average.", "The bands have a gap of 6.93 eV, against a gap of 5.83 eV in r²SCAN with spin–orbit coupling.", "The sums count the calculated bands' states within 1.2 eV of the band edges, with BoltzTraP2's limit on the Fermi function's argument (fd._FD_XMAX) set to 60. For the second set, our script finds the mean squared velocity at each energy in bins of 0.005 meV, on up to eight randomly shifted k-meshes.", "BoltzTraP2 interpolated the bands from 224 k-points that symmetry leaves distinct, and misses further points near the edges by about 1 meV. The crystal's lattice planes lie up to 12.2 Å apart, so each k-point near a band edge was put on a line of 12 across the zone, at right angles to those planes. As a check, the sums were repeated with lines of half as many, and with a Fourier series that is smoother from one line to the next, each time with other random shifts. That changes the given tables of Seebeck coefficients and conductivities by 5% or less, with a coefficient's size taken as at least 86 μV/K and at most 500. Any that it changes by over 5%, or doesn't give, is null, as is an axis's coefficient wherever its conductivity is. So is any mass or power factor that rests on one, or itself changes by over 10%, or whose best doping isn't settled."]}, "run_times": {"this_property": ["r²SCAN+SOC single point with band energies, 4 runs (26 atoms, 30 k-points): from 19 s (bands at 7 k-points) to 67 s (bands at 66 k-points) on 16 vCPUs (AMD EPYC), summing to 2.8 min.", "Gaussian-process model of a hybrid's correction to the bands, 3 runs: 1 to 2 s each on 4 vCPUs (AMD EPYC), summing to 5 s.", "HSE06+SOC single point with band energies, 3 runs (26 atoms, 16 k-points, light settings): from 1.9 min (bands at 9 k-points) to 5.0 min (bands at 12 k-points) on 32 vCPUs, summing to 8.7 min.", "r²SCAN+SOC single point with band energies, 2 runs (26 atoms, 30 k-points): 2.1 min (bands at 75 k-points) and 2.5 min (bands at 76 k-points) on 16 vCPUs (Intel Xeon).", "BoltzTraP2, band interpolation and Boltzmann transport, 3 runs (26 atoms, 28 bands): from 57 s (224 irreducible k-points) to 68 s (155 irreducible k-points) on 4 vCPUs (Intel Xeon), summing to 3.1 min.", "Together these used 6.8 vCPU-hours."]}}